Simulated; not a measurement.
{"formula": "C24H18N4O6PdS2", "space_group": "P-1", "property": "band gap", "method": {"name": "HSE06, without phonons or spin–orbit coupling, but for the values that name the coupling", "program": "dft", "known_error": "In our tests on crystals of molecules or rare-gas atoms, HSE06's gap was 2 to 4.6 eV narrower than our G₀W₀'s and 3.8 narrower than one measured band gap, though 0.3 above one edge of absorption."}, "notes": ["If this gap lies between the filled and the empty d levels of Pd, excitations within that shell can absorb light far below it.", "Coordinates of k are in the reciprocal axes of the conventional cell."], "values": {"band_gap_eV": 4.29, "gap_type": "direct", "valence_top_at": "zone-boundary point k = (0.5, 0, 0)", "conduction_bottom_at": "zone-boundary point k = (0.5, 0, 0)", "least_direct_gap_eV": 4.29, "band_gap_with_spin_orbit_eV": 4.28}, "structure": {"cell": {"a": 8.027, "b": 8.139, "c": 9.792, "alpha": 89.77, "beta": 74.79, "gamma": 73.15}, "sites": [["N", "2i", 0.1297, 0.7888, 0.0806], ["N", "2i", 0.2102, 0.9469, 0.823], ["H", "2i", 0.0737, 0.3221, 0.9093], ["H", "2i", 0.0713, 0.1932, 0.5406], ["H", "2i", 0.0857, 0.4067, 0.1818], ["H", "2i", 0.1873, 0.3859, 0.6618], ["H", "2i", 0.271, 0.0039, 0.3286], ["H", "2i", 0.3447, 0.8842, 0.0747], ["H", "2i", 0.3873, 0.3808, 0.2223], ["H", "2i", 0.4977, 0.6088, 0.4266], ["H", "2i", 0.482, 0.3732, 0.8328], ["Pd", "1a", 0, 0, 0], ["C", "2i", 0.0578, 0.6587, 0.1092], ["C", "2i", 0.1475, 0.5095, 0.1601], ["C", "2i", 0.2095, 0.1958, 0.5005], ["C", "2i", 0.2744, 0.3035, 0.5689], ["C", "2i", 0.2916, 0.7765, 0.1011], ["C", "2i", 0.3144, 0.4962, 0.1828], ["C", "2i", 0.3212, 0.089, 0.3804], ["C", "2i", 0.3627, 0.9981, 0.8014], ["C", "2i", 0.3873, 0.6318, 0.1532], ["C", "2i", 0.442, 0.7932, 0.6029], ["C", "2i", 0.4518, 0.3091, 0.5188], ["C", "2i", 0.497, 0.0962, 0.3285], ["O", "2i", 0.0885, 0.8598, 0.6287], ["O", "2i", 0.2301, 0.6363, 0.7667], ["O", "2i", 0.3802, 0.1056, 0.8795], ["S", "2i", 0.224, 0.7986, 0.7037]], "relaxed_in": "r²SCAN+rVV10", "starting_structure": "a measured one from the Crystallography Open Database"}, "ground_state": {"method": "r²SCAN+rVV10", "program": "dft", "energy_above_hull_meV_per_atom": 277, "band_gap_eV": 3.24, "magnetic_order": "none"}, "notes_on_the_results": {"notes": ["The gap with spin–orbit coupling is HSE06's, less the 0.01 eV that the coupling takes from the gap in r²SCAN on this structure."]}, "run_times": {"this_property": ["HSE06 single point with band energies (55 atoms, 12 k-points, bands at 10 k-points): 75 s on 16 vCPUs (Intel Xeon).", "r²SCAN single point, 2 runs (55 atoms): 12 s (18 k-points) and 13 s (75 k-points) on 16 vCPUs.", "r²SCAN single point with band energies, 3 runs (55 atoms, 18 k-points): from 13 s (bands at 77 k-points) to 41 s (bands at 98 k-points) on 16 vCPUs, summing to 67 s.", "r²SCAN+SOC single point with band energies (55 atoms, 18 k-points, with a search for the band edges over many further k-points): 19 s on 16 vCPUs (AMD EPYC).", "Together these used 50 vCPU-minutes.", "Of these, the runs added for a study of the band edges with spin–orbit coupling (methods run: r²SCAN, r²SCAN+SOC) used 30 vCPU-minutes.", "A calculation may also rest on runs that weren't added for it."]}}